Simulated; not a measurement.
{"formula": "CaCdPH", "space_group": "P6_3mc", "property": "relaxed structure and formation energy", "method": {"name": "r²SCAN", "program": "dft", "known_error": "On compounds other than oxides and halides in our tests, it missed measured formation enthalpies by 0.06 eV per atom and volumes by 1.6% on average. Its competing phases and elements may have used any of our builds. Put on one zero, their energies agreed within 0.13 meV per atom in nine of ten, but about one magnetic run in fifty ended in another state."}, "notes": ["A learned potential took the relaxation's first steps, and DFT finished it. No distortion of lower symmetry was looked for, except any that an order of spins or orbitals brings, so the crystal may be unstable against one.", "The hull is built from a list of measured and predicted phases of these elements, in the same method. Most of those were relaxed by a learned potential and then loosely by DFT, which in a few left the potential's cell as it was.", "The formation energy leaves out zero-point energy, which matters with so much hydrogen.", "The formation energy is relative to fcc Ca, hcp Cd, black P (measured enthalpies usually start from red P or else from white P, which lies higher) and H₂ molecules.", "Our list of phases has no other structure of this formula, so none was compared.", "The gap in r²SCAN is typically 20 to 30% too narrow, by our tests."], "values": {"formation_energy_eV_per_atom": -0.698, "energy_above_hull_meV_per_atom": 5, "cohesive_energy_eV_per_atom": 2.92, "band_gap_eV": 1.47, "gap_is_direct": false, "least_direct_gap_eV": 1.96, "density_g_per_cm3": 4.03, "volume_Å3_per_atom": 19.02, "magnetic_order": "none", "dimensions_of_bonding": 3, "is_polar": true, "nearest_neighbours_Å": {"Cd–H": 1.86, "Ca–H": 2.51, "Cd–P": 2.57}, "neighbours": {"Ca": "3 H at 2.51 Å and 4 P (3 at 2.97 and 1 at 3.22 Å)", "Cd": "1 H at 1.86 Å and 3 P at 2.57 Å [CdHP₃ tetrahedron]", "P": "3 Cd at 2.57 Å and 4 Ca (3 at 2.97 and 1 at 3.22 Å)", "H": "1 Cd at 1.86 Å and 3 Ca at 2.51 Å"}, "shortest_distances_of_other_pairs_Å": {"Ca–Cd": 3.44}, "lowest_mixture_of_other_formulas": [{"formula": "CaCd2P2", "space_group": "P-3m1", "share_of_atoms": 0.625, "formation_energy_eV_per_atom": -0.721, "structure_is_from": "the Materials Project"}, {"formula": "CaH2", "space_group": "Pnma", "share_of_atoms": 0.375, "formation_energy_eV_per_atom": -0.673, "structure_is_from": "the Materials Project"}], "energy_above_that_mixture_meV_per_atom": 5}, "structure": {"cell": {"a": 4.237, "c": 9.785}, "sites": [["Ca", "2b", "1/3", "2/3", 0], ["Cd", "2a", 0, 0, 0.2471], ["P", "2b", "1/3", "2/3", 0.3287], ["H", "2a", 0, 0, 0.0575]], "relaxed_in": "r²SCAN", "before_relaxation": {"source": "a calculated one from the Alexandria database", "space_group": "P6_3mc", "cell": {"a": 4.257, "c": 9.776}, "sites": [["Ca", "2b", "1/3", "2/3", 0], ["Cd", "2a", 0, 0, 0.2464], ["P", "2b", "1/3", "2/3", 0.3296], ["H", "2a", 0, 0, 0.055]]}}, "notes_on_the_results": {"notes": ["Through its 4 P and 3 H, Ca shares edges with 6 Ca and 6 Cd, and corners with 6 Ca and 3 Cd. Through its 3 P and 1 H, Cd shares edges with 6 Ca, and corners with 3 Ca and 6 Cd (Cd–P–Cd 111°).", "No moments survive from a start with parallel spins.", "The band gap is indirect, from a point near k = (0.03, 0, 0) to M. The least direct gap lies at Γ. Here k is in the reciprocal axes of the conventional cell."]}, "run_times": {"relaxation_and_ground_state": ["The learned potential PET-MAD, first guess at the structure, which DFT may not use (8 atoms): 13 s on 4 vCPUs (Intel Xeon).", "r²SCAN single point, 2 runs (8 atoms): 11 s (108 k-points, spin-polarised) and 12 s (324 k-points) on 4 vCPUs (Intel Xeon).", "r²SCAN relaxation (8 atoms, 108 k-points, 4 steps): 10 s on 4 vCPUs (Intel Xeon).", "r²SCAN single point with band energies, 3 runs (8 atoms, 81 k-points): from 7 s (bands at 8 k-points) to 13 s (bands at 61 k-points) on 4 vCPUs (Intel Xeon), summing to 27 s.", "Together these used 4.9 vCPU-minutes."]}}